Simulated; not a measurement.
{"formula": "BaGe3", "space_group": "I4/mmm", "property": "electron–phonon coupling and superconductivity", "method": {"name": "An attempt at harmonic phonons and their coupling to the electrons by linear response in r²SCAN, without spin–orbit coupling", "program": "dft", "known_error": "In our tests, several metals that have been made had an imaginary phonon in PBEsol, and of the 48 that didn't, three had one in r²SCAN."}, "notes": ["The remaining notes are on the crystal's structure and ground state.", "A real form can lie above another if it is made at high pressure or temperature. DFT can also misrank two forms, as r²SCAN puts rutile above anatase, and hcp Co above bcc."], "caution": "The crystal's structure or ground state is in some doubt; see the notes after the results.", "values": {"electron_phonon_coupling_lambda": null, "superconducting_temperature_K": null}, "structure": {"cell": {"a": 7.819, "c": 12.891}, "sites": [["Ba", "4d", 0, 0.5, 0.25], ["Ba", "4e", 0, 0, 0.1751], ["Ge", "8i", 0.3416, 0, 0], ["Ge", "16m", 0.181, 0.181, 0.4025]], "relaxed_in": "r²SCAN", "starting_structure": "a calculated one from the Materials Project"}, "measured": ["The measured electron–phonon coupling is 0.74, by McMillan's formula from the critical temperature, from the heat capacity, on a polycrystal (Castillo Rojas, thesis, 2016).", "The measured Sommerfeld coefficient is 6.32 mJ/K² per mole of formula units, from the heat capacity, on a polycrystal (Castillo Rojas, thesis, 2016).", "The coupling isn't measured directly. It is fitted to a tunnelling spectrum, or worked out from the critical temperature with an assumed Coulomb repulsion.", "A measured coefficient includes the enhancement of the electrons' mass by phonons and by spin fluctuations."], "ground_state": {"method": "r²SCAN", "program": "dft", "energy_above_hull_meV_per_atom": 142, "magnetic_order": "none"}, "notes_on_the_results": {"notes": ["No value is given. In r²SCAN it has an imaginary harmonic phonon, of 7.8i meV at Γ. The crystal may distort, or be held by its atoms' own motion, or the functional may be wrong. In that phonon, Ge has 98% of the atoms' mean square displacement. That displacement is 76% in the plane of a and b and 24% along c. Of the mean square motion between Ge and its nearest neighbours (Ge), nearly all is across the bonds.", "The remaining notes are on the crystal's structure and ground state.", "Another structure of this formula, one from the Materials Project in space group P6_3/mmc, lies 59 meV per atom below the crystal."]}, "run_times": {"this_property": ["r²SCAN single point, 2 runs (16 atoms): 16 s (3×3×3 k-mesh) and 56 s (245 k-points) on 4 vCPUs (Intel Xeon).", "r²SCAN relaxation, 2 runs (16 atoms): 14 s (245 k-points, 6 steps) and 35 s (5×5×5 k-mesh, 8 steps) on 16 vCPUs.", "r²SCAN DFPT electron–phonon coupling with its ground state, Boltzmann resistivity and Eliashberg equations, stopped early after an imaginary phonon (16 atoms, 108 k-points, 4-point q-mesh): 3.5 min on 60 vCPUs (Intel Xeon).", "Together these used 3.8 vCPU-hours."]}}